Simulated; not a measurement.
{"formula": "TaSi2", "space_group": "P6_422", "property": "core-level shift in X-ray photoemission", "of": {"line": "Ta 4f", "reference": "tantalum, in space group 229"}, "method": {"name": "r²SCAN without spin–orbit coupling, with a core electron lifted to the Fermi level on one atom in a supercell of 54 atoms, and the valence electrons relaxed (ΔSCF). Our own script subtracts the reference crystal's result", "program": "VASP 6.6.1", "known_error": "In our tests on 43 lines of metals it missed the measured shifts by 0.3 eV on average, and Pd's and Pt's in intermetallics were about 0.6 too high."}, "notes": ["A positive shift is a higher binding energy than the reference's. The initial-state part is from the level's depth in the ground state, and the screening part is positive where the hole is screened less well than in the reference. Satellites, vibrations and surfaces are left out.", "The level's depth is from the crystal's own cell, and the screening part from two runs of the supercell with the same settings, with the hole and without. There the hole's atom is a species of its own, and the others may have softer PAW files.", "The reference was calculated at its measured structure."], "structure": {"cell": {"a": 4.779, "c": 6.555}, "sites": [["Ta", "3c", 0.5, 0, 0], ["Si", "6i", 0.1583, 0.3166, 0]], "relaxed_in": "r²SCAN", "starting_structure": "a measured one from the Crystallography Open Database"}, "values": {"binding_energy_from_the_fermi_level_eV": 22.42, "binding_energy_shift_eV": 0.82, "initial_state_part_eV": 0.68, "screening_part_eV": 0.14, "counted_from": "the Fermi level", "reference_counted_from": "the Fermi level"}, "ground_state": {"method": "r²SCAN", "program": "our DFT code", "energy_above_hull_meV_per_atom": 0, "magnetic_order": "none"}, "run_times": {"this_property": ["VASP, r²SCAN ground state with its core levels, 2 runs: 19 s (1 atom, 23×23×23 k-mesh) and 38 s (9 atoms, 968 k-points) on 16 vCPUs.", "VASP, r²SCAN ΔSCF core-level binding energy from a ground state and a core-hole run, 2 runs: 5.0 min (27 atoms, 4×4×4 k-mesh) and 13 min (54 atoms, 48 k-points) on 16 vCPUs (Intel Xeon).", "Together these used 5.2 vCPU-hours.", "Its runs, timed or not, include those on its reference."]}}